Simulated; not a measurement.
{"material": "amorphous Ti₀.₈Ga₀.₂O₁.₉ on InGaAs₂", "family": "amorphous insulators on silicon, germanium and other cubic channels", "design": {"channel": "InGaAs2", "host": "Ti", "guest": "Ga", "share": 0.2, "nitrogen": 0}, "what": "one periodic stack of amorphous Ti₀.₈Ga₀.₂O₁.₉ and InGaAs₂(001), with two interfaces", "formula": "Ga34In24Ti40As40O107", "method": "A stack is periodic, with two abrupt interfaces on InGaAs₂(001), and has no native oxide, interlayer, hydrogen or fixed charge. Both of the channel's faces end in Ga and In. The insulator has just enough extra anions to take the electrons of the faces' cut bonds. The channel is an unstrained, ordered cell of eight atoms, and not a random alloy. The insulator was melted and quenched between the faces by the learned potential PET-MAD, with every mass set to 25 u, under restraints that keep the channel whole, its back bonds free of anions, the anions apart and the film unpolarised. Then r²SCAN relaxed it for up to about eight steps at one k-point, with the channel's inner planes held, and lined up the two sides by the potentials at their atoms. The insulator's edges are medians over 6 cells of the glass alone, which PET-MAD quenched and r²SCAN relaxed. They are from PBE0 with 1/ε∞ of exact exchange, in one snapshot of PET-MAD's zero-point and 300 K vibrations. The channel's edges are HSE06's at r²SCAN's lattice, with the valence edge raised as spin–orbit coupling raises r²SCAN's. The code is our DFT code, but for the channel's lattice and spin–orbit shift and the glass's ε∞, which are VASP's.", "check_against_measurements": {"summary": "This method failed its check, against internal photoemission from one group on 12 channels and photoemission from seven groups on silicon. Between channels, a change in the insulator's conduction edge over the channel's valence edge was 0.68 eV off (root mean square), where 0.5 was allowed and predicting no change gives 0.70. A change of insulator was 0.69 eV off for electrons, against 0.64, and 0.87 for holes, against 0.92. Without silica, both were about twice as far off as predicting no change. Against internal photoemission, the conduction edges of insulators other than silica lay 0.5 eV too low on silicon, on average, and 0.5 eV too high on germanium. Barriers for holes were 0.7 eV too high on average, and Al₂O₃'s and HfO₂'s on silicon 0.9 to 2.3 eV too high. Nine of the alloy channels weren't compared, SiGe among them. The channel's gap, which the barrier for electrons subtracts, is unchecked, as are the density, the permittivity and the bonds.", "properties": {}}, "caveats": ["The potential feels no long-range field, and it sets where the ions near the interface end up, and so the interface's dipole. Melting eight pairs again in r²SCAN moved their mean barriers by up to 0.7 eV, and the standard errors leave that out.", "A stack has a gap if r²SCAN gives it over 0.3 eV at its one k-point. The others are averaged in, and the mean is unsound if they are the majority.", "By our own rule, a cell is partly crystallised if its cations' strongest Bragg peak is over half a perfect crystal's. Glassy ones have 0.15 to 0.4 of it, and some lie between.", "The hybrid's gaps of these glasses can miss those of real films by about 2 eV either way. Silica's is 9.9 eV against a measured 8.9 (Afanas'ev and Stesmans, 2000)."], "this_stack": {"electron_barrier_ev": 1.888, "hole_barrier_ev": 2.424, "r2scan_gap_at_one_k_point_ev": 1.519}, "mean_of_all_stacks": {"electron_barrier_ev": 1.596, "hole_barrier_ev": 2.717, "percent_with_a_gap": 100.0}, "partly_crystallised": false, "strongest_bragg_peak_of_the_cations": 0.22, "mean_atom_of_the_channel_faces": {"bonds_to_insulator_anions": 2.0, "bonds_to_insulator_cations": 0.25, "bonds_along_the_face": 0.0, "share_with_under_four_bonds": 0.062}, "largest_force_left_ev_angstrom": 0.091, "quench_ps": 13.8, "structure_from_learned_potential": {"lattice_angstrom": [[11.782, 0.0, 0.0], [0.0, 11.782, 0.0], [0.0, 0.0, 32.263]], "sites_fractional": [["Ga", 0.9984, 0.0169, 0.4509], ["In", 0.2129, 0.2271, 0.4628], ["Ga", 0.018, 0.5118, 0.4544], ["In", 0.2399, 0.7335, 0.452], ["Ga", 0.5059, 0.0117, 0.4576], ["In", 0.7057, 0.2116, 0.4503], ["Ga", 0.5067, 0.5275, 0.4527], ["In", 0.7159, 0.7265, 0.4627], ["As", 0.1183, 0.372, 0.411], ["As", 0.3765, 0.1313, 0.4151], ["As", 0.1173, 0.881, 0.4115], ["As", 0.3867, 0.6335, 0.4049], ["As", 0.6094, 0.3785, 0.4116], ["As", 0.8789, 0.1341, 0.4076], ["As", 0.6127, 0.8723, 0.4128], ["As", 0.8838, 0.6345, 0.416], ["Ga", 0.001, 0.2553, 0.3641], ["In", 0.2556, 0.0035, 0.3658], ["Ga", 0.9978, 0.7519, 0.3667], ["In", 0.251, 0.4979, 0.3647], ["Ga", 0.4946, 0.2508, 0.3664], ["In", 0.7466, 0.9945, 0.3656], ["Ga", 0.5046, 0.7573, 0.3634], ["In", 0.7551, 0.5021, 0.3678], ["As", 0.1151, 0.125, 0.3195], ["As", 0.385, 0.375, 0.3195], ["As", 0.1151, 0.625, 0.3195], ["As", 0.385, 0.875, 0.3195], ["As", 0.6151, 0.125, 0.3195], ["As", 0.885, 0.375, 0.3195], ["As", 0.6151, 0.625, 0.3195], ["As", 0.885, 0.875, 0.3195], ["Ga", 0.0, 0.0, 0.2739], ["In", 0.25, 0.25, 0.2739], ["Ga", 0.0, 0.5, 0.2739], ["In", 0.25, 0.75, 0.2739], ["Ga", 0.5, 0.0, 0.2739], ["In", 0.75, 0.25, 0.2739], ["Ga", 0.5, 0.5, 0.2739], ["In", 0.75, 0.75, 0.2739], ["As", 0.1151, 0.375, 0.2282], ["As", 0.385, 0.125, 0.2282], ["As", 0.1151, 0.875, 0.2282], ["As", 0.385, 0.625, 0.2282], ["As", 0.6151, 0.375, 0.2282], ["As", 0.885, 0.125, 0.2282], ["As", 0.6151, 0.875, 0.2282], ["As", 0.885, 0.625, 0.2282], ["Ga", 0.0, 0.25, 0.1826], ["In", 0.25, 0.0, 0.1826], ["Ga", 0.0, 0.75, 0.1826], ["In", 0.25, 0.5, 0.1826], ["Ga", 0.5, 0.25, 0.1826], ["In", 0.75, 0.0, 0.1826], ["Ga", 0.5, 0.75, 0.1826], ["In", 0.75, 0.5, 0.1826], ["As", 0.1151, 0.125, 0.1369], ["As", 0.385, 0.375, 0.1369], ["As", 0.1151, 0.625, 0.1369], ["As", 0.385, 0.875, 0.1369], ["As", 0.6151, 0.125, 0.1369], ["As", 0.885, 0.375, 0.1369], ["As", 0.6151, 0.625, 0.1369], ["As", 0.885, 0.875, 0.1369], ["Ga", 1.0, 0.0, 0.0904], ["In", 0.2555, 0.2438, 0.0905], ["Ga", 0.007, 0.4978, 0.0907], ["In", 0.2472, 0.7534, 0.0891], ["Ga", 0.4991, 0.9993, 0.0906], ["In", 0.7529, 0.2456, 0.0915], ["Ga", 0.4988, 0.5031, 0.0945], ["In", 0.7583, 0.7418, 0.0928], ["As", 0.118, 0.3689, 0.0461], ["As", 0.3893, 0.125, 0.0394], ["As", 0.1245, 0.8938, 0.0403], ["As", 0.3855, 0.6182, 0.0474], ["As", 0.6239, 0.3888, 0.0524], ["As", 0.8785, 0.1157, 0.0447], ["As", 0.6199, 0.8672, 0.0513], ["As", 0.8954, 0.6269, 0.0437], ["Ga", 0.9876, 0.2535, 0.0018], ["In", 0.2131, 0.0612, 0.9896], ["Ga", 0.9903, 0.7773, 0.0015], ["In", 0.2871, 0.4591, 0.0042], ["Ga", 0.5189, 0.2671, 0.0066], ["In", 0.7596, 0.9687, 0.0015], ["Ga", 0.5156, 0.7351, 0.007], ["In", 0.7465, 0.5118, 0.0014], ["O", 0.0006, 0.8089, 0.7868], ["O", 0.9268, 0.6922, 0.6409], ["O", 0.6462, 0.9806, 0.9534], ["Ga", 0.3788, 0.6885, 0.7758], ["Ti", 0.4815, 0.5339, 0.8423], ["O", 0.185, 0.5199, 0.7353], ["O", 0.3905, 0.4616, 0.4822], ["Ti", 0.0186, 0.4833, 0.8438], ["Ti", 0.4864, 0.1452, 0.7255], ["O", 0.0415, 0.2622, 0.5673], ["O", 0.8584, 0.0631, 0.7266], ["Ti", 0.0176, 0.8182, 0.6762], ["Ti", 0.8412, 0.0856, 0.8718], ["O", 0.2771, 0.2758, 0.5186], ["Ti", 0.8687, 0.8268, 0.8136], ["O", 0.4168, 0.1185, 0.8389], ["O", 0.2794, 0.5455, 0.6471], ["O", 0.6396, 0.3668, 0.6248], ["O", 0.9603, 0.1024, 0.6114], ["O", 0.1503, 0.6847, 0.5698], ["O", 0.7384, 0.8027, 0.5208], ["O", 0.9182, 0.1843, 0.8385], ["Ti", 0.4347, 0.9831, 0.8079], ["Ti", 0.6262, 0.1189, 0.9196], ["Ga", 0.3517, 0.1041, 0.8928], ["O", 0.4154, 0.5311, 0.7865], ["O", 0.8754, 0.8575, 0.9724], ["Ti", 0.9638, 0.5567, 0.6682], ["Ti", 0.2121, 0.5958, 0.5328], ["Ga", 0.6628, 0.8045, 0.5724], ["O", 0.4735, 0.2489, 0.7672], ["O", 0.236, 0.0245, 0.9241], ["O", 0.3146, 0.8841, 0.805], ["O", 0.749, 0.6146, 0.7236], ["O", 0.8298, 0.9843, 0.8211], ["Ga", 0.8011, 0.3676, 0.6265], ["O", 0.311, 0.7205, 0.5124], ["O", 0.5917, 0.2332, 0.6894], ["O", 0.4191, 0.9023, 0.8772], ["O", 0.6199, 0.4227, 0.7261], ["O", 0.8752, 0.8729, 0.6774], ["O", 0.5529, 0.2537, 0.889], ["O", 0.6649, 0.1632, 0.8087], ["O", 0.7631, 0.4603, 0.7888], ["O", 0.6282, 0.5732, 0.8633], ["Ti", 0.522, 0.8948, 0.9276], ["O", 0.0658, 0.1307, 0.4853], ["O", 0.9108, 0.9231, 0.482], ["Ti", 0.0986, 0.6312, 0.7576], ["O", 0.4141, 0.9385, 0.495], ["Ga", 0.7567, 0.3148, 0.9464], ["O", 0.5841, 0.9441, 0.8086], ["O", 0.7475, 0.9364, 0.5834], ["O", 0.5142, 0.8079, 0.5621], ["Ti", 0.1146, 0.0082, 0.8866], ["Ti", 0.6573, 0.6259, 0.9225], ["O", 0.8771, 0.4959, 0.8632], ["Ti", 0.9973, 0.6949, 0.5871], ["Ti", 0.0546, 0.2113, 0.6292], ["O", 0.9486, 0.8221, 0.5618], ["Ti", 0.3771, 0.3846, 0.5287], ["O", 0.4254, 0.029, 0.7559], ["O", 0.4204, 0.3603, 0.974], ["O", 0.0722, 0.9313, 0.7096], ["Ti", 0.7837, 0.0827, 0.602], ["Ti", 0.2043, 0.4639, 0.6088], ["O", 0.1086, 0.5624, 0.879], ["O", 0.9491, 0.4648, 0.7204], ["O", 0.5678, 0.5585, 0.6626], ["O", 0.3705, 0.1584, 0.688], ["O", 0.8707, 0.3475, 0.9834], ["O", 0.6199, 0.0933, 0.4807], ["Ti", 0.9662, 0.3094, 0.7113], ["O", 0.4118, 0.4231, 0.7093], ["O", 0.0813, 0.3433, 0.8316], ["O", 0.7855, 0.1934, 0.9129], ["O", 0.7214, 0.0288, 0.6577], ["Ga", 0.8948, 0.7784, 0.9219], ["O", 0.0881, 0.1698, 0.9727], ["O", 0.1948, 0.1042, 0.6265], ["Ga", 0.7645, 0.5591, 0.8328], ["O", 0.4747, 0.0637, 0.925], ["O", 0.9319, 0.5874, 0.558], ["Ti", 0.6938, 0.6422, 0.6617], ["Ti", 0.7325, 0.1651, 0.6933], ["O", 0.8066, 0.5068, 0.6576], ["O", 0.6966, 0.7033, 0.6125], ["O", 0.3238, 0.2553, 0.9043], ["Ti", 0.9648, 0.4321, 0.5476], ["Ga", 0.5353, 0.234, 0.8276], ["Ti", 0.3303, 0.2041, 0.6369], ["O", 0.9604, 0.0152, 0.8982], ["O", 0.4346, 0.3348, 0.6342], ["O", 0.6331, 0.2227, 0.9698], ["O", 0.0655, 0.5303, 0.629], ["Ga", 0.1429, 0.8822, 0.7957], ["O", 0.844, 0.3754, 0.5735], ["O", 0.9471, 0.4219, 0.493], ["O", 0.049, 0.1717, 0.6877], ["Ti", 0.0536, 0.2002, 0.8154], ["O", 0.0887, 0.0331, 0.7824], ["Ti", 0.6768, 0.7341, 0.7539], ["Ti", 0.853, 0.9099, 0.5329], ["Ti", 0.1542, 0.641, 0.9234], ["Ti", 0.5456, 0.2565, 0.5936], ["O", 0.4501, 0.8372, 0.9704], ["Ti", 0.1733, 0.9636, 0.6], ["O", 0.3942, 0.6816, 0.8377], ["O", 0.5124, 0.3256, 0.5463], ["O", 0.0334, 0.7286, 0.9471], ["O", 0.5335, 0.3919, 0.8207], ["O", 0.4198, 0.478, 0.8892], ["O", 0.6896, 0.4551, 0.9422], ["Ti", 0.0153, 0.065, 0.7307], ["O", 0.1358, 0.5986, 0.48], ["O", 0.1227, 0.4691, 0.5542], ["O", 0.2046, 0.5458, 0.9598], ["O", 0.9704, 0.3398, 0.6523], ["O", 0.0132, 0.5654, 0.7969], ["O", 0.688, 0.0356, 0.8792], ["O", 0.7937, 0.2142, 0.6441], ["O", 0.6665, 0.1609, 0.5827], ["Ti", 0.3143, 0.8013, 0.8611], ["O", 0.3012, 0.9068, 0.58], ["O", 0.0967, 0.8486, 0.6291], ["O", 0.8984, 0.8014, 0.8672], ["O", 0.7586, 0.8733, 0.759], ["O", 0.8644, 0.0772, 0.5426], ["O", 0.2058, 0.724, 0.7812], ["O", 0.3564, 0.6763, 0.7191], ["O", 0.7691, 0.6984, 0.8049], ["O", 0.2669, 0.7375, 0.9091], ["O", 0.6634, 0.7885, 0.6942], ["Ti", 0.7709, 0.4589, 0.7357], ["Ti", 0.3106, 0.543, 0.7019], ["O", 0.0192, 0.2305, 0.7589], ["Ti", 0.0126, 0.1285, 0.5425], ["O", 0.6091, 0.6039, 0.4817], ["O", 0.1553, 0.8811, 0.856], ["O", 0.8007, 0.6562, 0.9278], ["O", 0.1032, 0.0084, 0.5538], ["O", 0.3197, 0.5006, 0.5646], ["Ti", 0.3877, 0.8458, 0.5376], ["Ga", 0.4904, 0.4081, 0.7613], ["O", 0.2038, 0.3183, 0.6274], ["O", 0.0354, 0.6771, 0.7057], ["O", 0.8133, 0.2946, 0.7196], ["O", 0.6111, 0.6347, 0.9798], ["Ti", 0.4393, 0.341, 0.9153], ["O", 0.151, 0.1223, 0.8548], ["O", 0.5981, 0.7667, 0.9114], ["Ti", 0.7491, 0.9228, 0.6996], ["Ti", 0.5433, 0.4034, 0.6695], ["Ti", 0.6988, 0.0271, 0.788], ["O", 0.6415, 0.0569, 0.7311], ["O", 0.4293, 0.1471, 0.6009], ["O", 0.5374, 0.7273, 0.7702]]}, "structure_after_r2scan": {"lattice_angstrom": [[11.782, 0.0, 0.0], [0.0, 11.782, 0.0], [0.0, 0.0, 32.263]], "sites_fractional": [["Ga", 0.9982, 0.0144, 0.4483], ["In", 0.216, 0.2244, 0.4607], ["Ga", 0.0137, 0.512, 0.4526], ["In", 0.2373, 0.7288, 0.4525], ["Ga", 0.5056, 0.0058, 0.4577], ["In", 0.7065, 0.2096, 0.452], ["Ga", 0.5087, 0.5202, 0.4506], ["In", 0.7152, 0.7226, 0.4612], ["As", 0.1161, 0.3705, 0.4111], ["As", 0.3791, 0.1296, 0.4147], ["As", 0.1171, 0.8765, 0.4112], ["As", 0.3857, 0.6327, 0.4054], ["As", 0.6117, 0.3728, 0.4105], ["As", 0.8778, 0.1356, 0.4073], ["As", 0.6116, 0.8695, 0.4123], ["As", 0.8839, 0.637, 0.4143], ["Ga", 0.0004, 0.2547, 0.3637], ["In", 0.2552, 0.0023, 0.366], ["Ga", 0.998, 0.7515, 0.3655], ["In", 0.25, 0.4969, 0.3652], ["Ga", 0.4952, 0.2489, 0.3656], ["In", 0.746, 0.994, 0.3659], ["Ga", 0.5029, 0.7558, 0.3632], ["In", 0.7553, 0.5015, 0.3677], ["As", 0.1151, 0.125, 0.3195], ["As", 0.385, 0.375, 0.3195], ["As", 0.1151, 0.625, 0.3195], ["As", 0.385, 0.875, 0.3195], ["As", 0.6151, 0.125, 0.3195], ["As", 0.885, 0.375, 0.3195], ["As", 0.6151, 0.625, 0.3195], ["As", 0.885, 0.875, 0.3195], ["Ga", 0.0, 0.0, 0.2739], ["In", 0.25, 0.25, 0.2739], ["Ga", 0.0, 0.5, 0.2739], ["In", 0.25, 0.75, 0.2739], ["Ga", 0.5, 0.0, 0.2739], ["In", 0.75, 0.25, 0.2739], ["Ga", 0.5, 0.5, 0.2739], ["In", 0.75, 0.75, 0.2739], ["As", 0.1151, 0.375, 0.2282], ["As", 0.385, 0.125, 0.2282], ["As", 0.1151, 0.875, 0.2282], ["As", 0.385, 0.625, 0.2282], ["As", 0.6151, 0.375, 0.2282], ["As", 0.885, 0.125, 0.2282], ["As", 0.6151, 0.875, 0.2282], ["As", 0.885, 0.625, 0.2282], ["Ga", 0.0, 0.25, 0.1826], ["In", 0.25, 0.0, 0.1826], ["Ga", 0.0, 0.75, 0.1826], ["In", 0.25, 0.5, 0.1826], ["Ga", 0.5, 0.25, 0.1826], ["In", 0.75, 0.0, 0.1826], ["Ga", 0.5, 0.75, 0.1826], ["In", 0.75, 0.5, 0.1826], ["As", 0.1151, 0.125, 0.1369], ["As", 0.385, 0.375, 0.1369], ["As", 0.1151, 0.625, 0.1369], ["As", 0.385, 0.875, 0.1369], ["As", 0.6151, 0.125, 0.1369], ["As", 0.885, 0.375, 0.1369], ["As", 0.6151, 0.625, 0.1369], ["As", 0.885, 0.875, 0.1369], ["Ga", 0.9998, 0.9997, 0.0903], ["In", 0.2545, 0.2445, 0.0907], ["Ga", 0.0068, 0.4969, 0.0905], ["In", 0.2476, 0.753, 0.0892], ["Ga", 0.4991, 0.9991, 0.0908], ["In", 0.7531, 0.2457, 0.0916], ["Ga", 0.4993, 0.5027, 0.0942], ["In", 0.7578, 0.7422, 0.0924], ["As", 0.1149, 0.366, 0.0451], ["As", 0.3894, 0.1251, 0.0398], ["As", 0.1253, 0.8936, 0.0406], ["As", 0.3842, 0.6172, 0.0471], ["As", 0.6269, 0.3907, 0.0519], ["As", 0.8771, 0.1148, 0.0444], ["As", 0.6164, 0.8661, 0.0507], ["As", 0.8962, 0.6261, 0.0433], ["Ga", 0.9855, 0.249, 0.0001], ["In", 0.213, 0.0624, 0.9913], ["Ga", 0.9905, 0.7773, 0.0021], ["In", 0.2845, 0.4584, 0.0043], ["Ga", 0.5182, 0.2689, 0.0076], ["In", 0.7569, 0.9676, 0.0015], ["Ga", 0.5141, 0.7328, 0.0062], ["In", 0.7501, 0.5113, 0.9996], ["O", 0.0076, 0.8177, 0.7909], ["O", 0.9303, 0.697, 0.6423], ["O", 0.6434, 0.9764, 0.9527], ["Ga", 0.3844, 0.6671, 0.7738], ["Ti", 0.4861, 0.5298, 0.8426], ["O", 0.1883, 0.5073, 0.7297], ["O", 0.3945, 0.4499, 0.4797], ["Ti", 0.0231, 0.4847, 0.8437], ["Ti", 0.4871, 0.1376, 0.7272], ["O", 0.0574, 0.2288, 0.5713], ["O", 0.8592, 0.067, 0.7242], ["Ti", 0.0203, 0.822, 0.6798], ["Ti", 0.8342, 0.0832, 0.8727], ["O", 0.2788, 0.2693, 0.5171], ["Ti", 0.8692, 0.8242, 0.8148], ["O", 0.4105, 0.1161, 0.84], ["O", 0.2837, 0.5375, 0.6422], ["O", 0.6458, 0.3591, 0.6255], ["O", 0.9533, 0.0819, 0.6208], ["O", 0.1403, 0.6823, 0.5719], ["O", 0.7359, 0.7989, 0.5193], ["O", 0.9062, 0.1852, 0.8392], ["Ti", 0.423, 0.98, 0.8101], ["Ti", 0.622, 0.1147, 0.9204], ["Ga", 0.3468, 0.1062, 0.8945], ["O", 0.4102, 0.5153, 0.7883], ["O", 0.8746, 0.8568, 0.9736], ["Ti", 0.9631, 0.5636, 0.6714], ["Ti", 0.2008, 0.5934, 0.534], ["Ga", 0.6611, 0.7955, 0.5712], ["O", 0.4679, 0.2437, 0.7682], ["O", 0.2366, 0.0272, 0.9264], ["O", 0.2912, 0.8896, 0.8075], ["O", 0.7587, 0.6073, 0.7224], ["O", 0.8238, 0.9789, 0.8218], ["Ga", 0.8094, 0.3591, 0.6275], ["O", 0.3014, 0.7155, 0.5137], ["O", 0.5934, 0.2285, 0.6926], ["O", 0.4154, 0.8951, 0.8753], ["O", 0.6222, 0.4195, 0.7281], ["O", 0.8759, 0.8694, 0.6825], ["O", 0.5486, 0.2503, 0.8891], ["O", 0.6547, 0.1547, 0.8078], ["O", 0.771, 0.4541, 0.79], ["O", 0.633, 0.5712, 0.8628], ["Ti", 0.5192, 0.8904, 0.926], ["O", 0.0718, 0.1246, 0.4826], ["O", 0.9057, 0.9315, 0.4815], ["Ti", 0.1144, 0.6196, 0.7572], ["O", 0.4128, 0.929, 0.494], ["Ga", 0.7527, 0.3118, 0.9465], ["O", 0.5708, 0.9324, 0.8095], ["O", 0.736, 0.933, 0.5817], ["O", 0.513, 0.7897, 0.559], ["Ti", 0.105, 0.0163, 0.8931], ["Ti", 0.6577, 0.6242, 0.9227], ["O", 0.8828, 0.4973, 0.8641], ["Ti", 0.9918, 0.7149, 0.5887], ["Ti", 0.0532, 0.1883, 0.6301], ["O", 0.9451, 0.8368, 0.5611], ["Ti", 0.3761, 0.3798, 0.5273], ["O", 0.4199, 0.0239, 0.7579], ["O", 0.42, 0.3608, 0.9747], ["O", 0.0748, 0.9358, 0.7119], ["Ti", 0.7801, 0.075, 0.6035], ["Ti", 0.1948, 0.4537, 0.6092], ["O", 0.1136, 0.5684, 0.8773], ["O", 0.9504, 0.4613, 0.7198], ["O", 0.5745, 0.5484, 0.6627], ["O", 0.3781, 0.148, 0.6876], ["O", 0.8696, 0.3451, 0.9819], ["O", 0.6231, 0.0845, 0.4798], ["Ti", 0.9691, 0.307, 0.7106], ["O", 0.4157, 0.4149, 0.7087], ["O", 0.0803, 0.343, 0.8329], ["O", 0.7797, 0.1891, 0.9135], ["O", 0.7165, 0.0197, 0.6584], ["Ga", 0.8939, 0.7786, 0.9232], ["O", 0.0818, 0.1603, 0.9703], ["O", 0.1992, 0.0918, 0.6279], ["Ga", 0.7689, 0.5551, 0.8334], ["O", 0.4711, 0.0585, 0.9243], ["O", 0.9157, 0.6082, 0.5604], ["Ti", 0.6977, 0.6339, 0.6611], ["Ti", 0.735, 0.1574, 0.6944], ["O", 0.8129, 0.5042, 0.6555], ["O", 0.6976, 0.6978, 0.612], ["O", 0.3218, 0.2573, 0.9054], ["Ti", 0.9455, 0.4602, 0.5464], ["Ga", 0.5312, 0.2315, 0.8285], ["Ti", 0.3335, 0.1972, 0.637], ["O", 0.9476, 0.0106, 0.9009], ["O", 0.4415, 0.3254, 0.6355], ["O", 0.6272, 0.2223, 0.969], ["O", 0.0629, 0.5133, 0.6365], ["Ga", 0.1302, 0.9075, 0.8047], ["O", 0.8528, 0.3697, 0.5741], ["O", 0.9307, 0.4379, 0.4917], ["O", 0.0661, 0.173, 0.692], ["Ti", 0.0432, 0.2011, 0.8172], ["O", 0.0819, 0.0481, 0.7856], ["Ti", 0.6835, 0.7225, 0.7537], ["Ti", 0.8425, 0.9147, 0.5315], ["Ti", 0.1536, 0.6413, 0.9235], ["Ti", 0.5469, 0.2529, 0.5932], ["O", 0.448, 0.8315, 0.9685], ["Ti", 0.1788, 0.9545, 0.601], ["O", 0.404, 0.6791, 0.8371], ["O", 0.5125, 0.3266, 0.5467], ["O", 0.0339, 0.7292, 0.9476], ["O", 0.5418, 0.3885, 0.8207], ["O", 0.4251, 0.4762, 0.8895], ["O", 0.6881, 0.4528, 0.941], ["Ti", 0.0148, 0.0708, 0.7318], ["O", 0.1311, 0.595, 0.4803], ["O", 0.1019, 0.4674, 0.5564], ["O", 0.2041, 0.5422, 0.9584], ["O", 0.9651, 0.316, 0.6512], ["O", 0.0195, 0.5606, 0.7953], ["O", 0.681, 0.035, 0.8779], ["O", 0.7869, 0.2046, 0.6442], ["O", 0.6654, 0.1559, 0.5819], ["Ti", 0.3125, 0.7922, 0.8594], ["O", 0.3074, 0.8984, 0.5815], ["O", 0.0936, 0.845, 0.6297], ["O", 0.893, 0.7971, 0.8681], ["O", 0.7548, 0.8681, 0.7599], ["O", 0.8691, 0.0747, 0.5468], ["O", 0.2251, 0.6934, 0.7831], ["O", 0.3651, 0.6616, 0.7165], ["O", 0.7765, 0.6917, 0.8039], ["O", 0.2687, 0.7344, 0.9082], ["O", 0.6644, 0.7794, 0.6946], ["Ti", 0.7742, 0.4514, 0.7369], ["Ti", 0.3151, 0.5319, 0.6976], ["O", 0.0058, 0.2332, 0.7607], ["Ti", 0.0219, 0.1146, 0.5393], ["O", 0.6129, 0.5958, 0.4791], ["O", 0.1422, 0.8891, 0.863], ["O", 0.8013, 0.6545, 0.9297], ["O", 0.1093, 0.9955, 0.5538], ["O", 0.3045, 0.4926, 0.561], ["Ti", 0.3867, 0.8376, 0.5373], ["Ga", 0.4908, 0.4006, 0.7618], ["O", 0.2103, 0.3111, 0.628], ["O", 0.0414, 0.6817, 0.7084], ["O", 0.8134, 0.294, 0.7171], ["O", 0.61, 0.6327, 0.9793], ["Ti", 0.4401, 0.3401, 0.9165], ["O", 0.1387, 0.1245, 0.8582], ["O", 0.5989, 0.7641, 0.91], ["Ti", 0.7431, 0.9155, 0.701], ["Ti", 0.5507, 0.3917, 0.6708], ["Ti", 0.6876, 0.0152, 0.7908], ["O", 0.6398, 0.0462, 0.7321], ["O", 0.4276, 0.1444, 0.5987], ["O", 0.5448, 0.701, 0.7695]]}, "definitions": "The barrier for holes is the channel's valence edge less the insulator's, and that for electrons is the insulator's conduction edge less the channel's. By our own rule, the glass's valence edge passes over one filled level for every 20 anions, which in oxides usually puts it 0.2 to 0.7 eV under the highest, and with nitrogen can put it further. Its conduction edge passes over up to as many empty levels that are spread over fewer than ten atoms.", "run_times": ["r²SCAN and HSE06 on the channel's crystal in our DFT code (8 atoms): 279 s on 16 vCPUs (AMD EPYC).", "melt, quench and vibrations of the glass with PET-MAD, 6 runs (116 atoms): 2,723 to 2,980 s each on 4 vCPUs (AMD EPYC).", "r²SCAN relaxation of the glass in our DFT code, 6 runs (116 atoms): 163 to 1,344 s each on 16 vCPUs (AMD EPYC).", "levels of the glass in our DFT code, once with HSE06 and twice with dielectric-dependent PBE0, 6 runs (116 atoms): 419 to 991 s each on 16 vCPUs (AMD EPYC, Intel Xeon).", "melt and quench of the insulator on the channel with PET-MAD, 10 runs (245 atoms): 1,042 to 2,178 s each on 16 vCPUs (AMD EPYC).", "r²SCAN relaxation of the stack in our DFT code, 10 runs (245 atoms): 203 to 602 s each on 16 vCPUs (AMD EPYC, Intel Xeon)."]}